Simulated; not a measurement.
{"formula": "CaLaAgTe3", "space_group": "P2_1/m", "property": "effective masses", "method": {"name": "r²SCAN+rVV10 without spin–orbit coupling or phonons, as the bare bands' conductivity masses, averaged over each edge's carriers at 300 K", "program": "The DFT code and BoltzTraP2 26.3.1", "known_error": "In our tests against HSE06 with spin–orbit coupling, r²SCAN's mean masses were 8% off for the electrons of 12 semiconductors and 13% off for the holes of nine, which were mostly too light."}, "notes": ["A carrier's mass is the harmonic mean over directions.", "The distance to the next band is the least at one k-point, among the states within 0.1 eV of the edge.", "Spin–orbit coupling on its heavy atoms can change the masses markedly.", "Coordinates of k are in the reciprocal axes of the conventional cell.", "The remaining notes are on the crystal's structure and ground state.", "r²SCAN+rVV10 puts Cu's and Ag's filled d levels too high, so such a compound's gap is typically 0.6 to 1.1 eV too narrow, and can close.", "With spin–orbit coupling a gap in r²SCAN+rVV10 is usually too narrow, so it needn't be nearer the real one than the gap without."], "values": {"electron_mass_mₑ": 0.42, "electron_masses_by_direction_mₑ": {"at 2° from a": 0.27, "along b": 0.32, "at 2° from the normal to the ab plane": 2.3}, "electron_density_of_states_mass_mₑ": 0.54, "effective_density_of_conduction_states_at_300_K_per_cm3": 9.9e+18, "conduction_bottom_at": "zone-boundary point k = (0, 0, 0.5)", "distance_to_the_next_conduction_band_eV": 0.27, "hole_mass_mₑ": 0.62, "hole_masses_by_direction_mₑ": {"along b": 0.24, "at 5° from a": 1.9, "at 5° from the normal to the ab plane": 16}, "hole_density_of_states_mass_mₑ": 1.4, "effective_density_of_valence_states_at_300_K_per_cm3": 4.1e+19, "valence_top_at": "Γ", "distance_to_the_next_valence_band_eV": 0.14}, "structure": {"cell": {"a": 8.74, "b": 4.39, "c": 10.256, "beta": 101.99}, "sites": [["Ag", "2e", 0.0807, 0.25, 0.0792], ["Ca", "2e", 0.2039, 0.25, 0.7716], ["La", "2e", 0.6833, 0.25, 0.6711], ["Te", "2e", 0.0602, 0.25, 0.3502], ["Te", "2e", 0.5873, 0.25, 0.3442], ["Te", "2e", 0.7359, 0.25, 0.988]], "relaxed_in": "r²SCAN+rVV10", "starting_structure": "a calculated one from the Open Quantum Materials Database"}, "ground_state": {"method": "r²SCAN+rVV10", "program": "dft", "energy_above_hull_meV_per_atom": 62, "magnetic_order": "none"}, "run_times": {"this_property": ["r²SCAN+rVV10 single point with band energies, 6 runs (12 atoms, 60 k-points): from 14 s (bands at 257 k-points) to 39 s (bands at 320 k-points) on 16 vCPUs, summing to 2.5 min.", "BoltzTraP2, band interpolation and Boltzmann transport (12 atoms, 5 bands, 694 irreducible k-points): 20 s on 4 vCPUs (AMD EPYC).", "Together these used 42 vCPU-minutes."]}}